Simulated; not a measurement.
{"formula": "Ce15B8N25", "space_group": "R-3c", "property": "relaxed structure and ground state", "method": {"name": "PBEsol", "program": "dft", "in_general": "The crystal is relaxed with density functional theory in a plane-wave PAW code, using PBEsol, a GGA functional, with spin. DFT starts from a learned potential's guess (PET-MAD or PET-OMat) where that lies near the starting structure, and from the starting structure too where the guess goes far. A few collinear magnetic orders are tried wherever a moment survives, and the relaxation keeps the starting symmetry unless such an order lowers it. All this is at 0 K, for perfectly ordered crystals, without zero-point energy, spin–orbit coupling, a Hubbard U or long-range dispersion forces."}, "notes": ["Ce's 4f electrons are in the valence. Functionals often place such levels poorly, and we haven't tested PBEsol on them."], "values": {"volume_Å3_per_atom": 12.09, "density_g_per_cm3": 7.27, "formation_energy_eV_per_atom": -1.488, "band_gap_eV": 0.0, "magnetic_order": "none"}, "structure": {"cell": {"a": 13.952, "c": 20.646}, "sites": [["Ce", "18e", 0.1488, 0, 0.25], ["Ce", "36f", 0.0019, 0.2632, 0.8385], ["Ce", "36f", 0.0179, 0.1598, 0.0709], ["B", "12c", 0, 0, 0.1644], ["B", "36f", 0.026, 0.4647, 0.6264], ["N", "6b", 0, 0, 0], ["N", "36f", -0.0016, 0.2035, 0.9563], ["N", "36f", 0.0065, 0.4797, 0.4227], ["N", "36f", 0.0202, 0.1124, 0.8353], ["N", "36f", 0.0493, 0.4599, 0.8198]], "relaxed_in": "PBEsol", "starting_structure": "a measured one from the Crystallography Open Database", "before_relaxation": {"space_group": "R-3c", "cell": {"a": 14.5, "c": 21.155}, "sites": [["Ce", "18e", 0.1494, 0, 0.25], ["Ce", "36f", 0.0018, 0.2597, 0.8373], ["Ce", "36f", 0.0161, 0.158, 0.0719], ["B", "12c", 0, 0, 0.165], ["B", "36f", 0.029, 0.469, 0.626], ["N", "6b", 0, 0, 0], ["N", "36f", 0.003, 0.207, 0.957], ["N", "36f", 0.0077, 0.4833, 0.4203], ["N", "36f", 0.0147, 0.1063, 0.8333], ["N", "36f", 0.044, 0.453, 0.821]]}}, "measured": ["The calculation began from the structure of COD 1511691 (Gaude et al., Journal of Solid State Chemistry, 1985, doi:10.1016/0022-4596(85)90311-1)."], "notes_on_the_results": {"notes": ["Relaxed Ce₁₅B₈N₂₅: space group R-3c, 96 atoms in the primitive cell, 12.09 Å³ per atom, 7.27 g/cm³", "Neighbours: Ce1 has 8 N at 2.38 to 2.73 Å, 4 B (2 at 2.72 and 2 at 2.73 Å) and 10 Ce at 3.56 to 3.70 Å. Ce2 has 8 N at 2.24 to 2.77 Å, 5 B (3 at 2.76 to 2.94 and 2 at 3.66 to 3.86 Å) and 9 Ce at 3.52 to 3.87 Å. Ce3 has 9 N at 2.27 to 2.94 Å, 5 B (3 at 2.84 to 2.91 and 2 at 3.71 to 3.83 Å) and 9 Ce at 3.52 to 3.87 Å. B1 has 3 N at 1.45 Å. B2 has 3 N (1 at 1.45, 1 at 1.47 and 1 at 1.48 Å) and 4 Ce at 2.72 to 2.84 Å. N1 has 6 Ce at 2.57 Å. N2, N3, N4 and N5 have 1 B at 1.45 to 1.48 Å and 5 Ce at 2.24 to 2.94 Å.", "Formation energy: −1.488 eV per atom, from fcc Ce (space group Fm-3m), α-rhombohedral B (space group R-3m) and N₂ molecules.", "Magnetism: no moments. No lower state came from starting with parallel spins. The first, coarse run had moments, which died in the relaxation.", "Band gap (PBEsol): none, so it is a metal. The density of states at the Fermi level, averaged over about 0.1 eV, is 0.81 per eV per atom."]}, "run_times": {"this_calculation": ["The learned potential PET-MAD, first guess at the structure, which DFT may not use (96 atoms): 20 s on 4 vCPUs (AMD EPYC).", "PBEsol single point, 4 runs (96 atoms): from 34 s (32 k-points, light settings) to 5.8 min (3×3×3 k-mesh, spin-polarised) on 16 vCPUs, summing to 13 min.", "PBEsol relaxation, 2 runs (96 atoms, 50 k-points, spin-polarised, 7 steps): 23 to 31 min each on 16 vCPUs (AMD EPYC).", "PBEsol single point with band energies (96 atoms, 50 k-points, bands at 43 k-points): 6.5 min on 16 vCPUs (Intel Xeon).", "Together these used 20 vCPU-hours."]}}